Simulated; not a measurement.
{"formula": "CsNaNbCl6", "space_group": "P-31c", "property": "a calculation that gave no result", "of": {"calculation": "magnetocrystalline anisotropy", "settings": {"functional": "r2SCAN", "self-consistent": false}}, "method": {"name": "magnetocrystalline anisotropy, for the crystal as relaxed in r²SCAN+rVV10", "program": "dft"}, "notes": ["The remaining notes are on the crystal's structure and ground state.", "Without a U, the gap in r²SCAN+rVV10 of a compound with moments on an open d shell can be several times too narrow.", "r²SCAN+rVV10 can choose the wrong magnetic order, or give one to a crystal that really has none."], "caution": "The crystal's structure or ground state is in some doubt; see the notes after the results.", "structure": {"cell": {"a": 6.789, "c": 15.063}, "sites": [["Cs", "2b", 0, 0, 0], ["Na", "2c", "1/3", "2/3", 0.25], ["Nb", "2d", "2/3", "1/3", 0.25], ["Cl", "12i", 0.0362, 0.3843, 0.6557]], "relaxed_in": "r²SCAN+rVV10", "starting_structure": "a calculated one from the Alexandria database"}, "ground_state": {"method": "r²SCAN+rVV10", "program": "dft", "energy_above_hull_meV_per_atom": 72, "magnetic_order": "ferromagnetic", "kind_of_order_is_decided_in_this_method": false}, "notes_on_the_results": {"notes": ["The anisotropy is not settled, since second variation couldn't be solved, and self-consistent runs alone aren't made for an order of so low a symmetry. The finest k-mesh has 30 points, with a smearing of 0.05 eV.", "The remaining notes are on the crystal's structure and ground state.", "The magnetic order is undecided, since the lowest states are too close to rank with confidence.", "The gap depends on the order: in r²SCAN+rVV10 and on the same k-points, another state, with opposed spins and no net moment, has a gap that is 0.05 eV wider.", "A distortion to a lower symmetry strains the crystal by up to 0.8% and shifts atoms by up to 0.04 Å, which is averaged out in the structure that is given."]}, "run_times": {"this_calculation": ["r²SCAN single point with force-theorem magnetic anisotropy, stopped by an error (18 atoms, 30 k-points, spin-polarised): 96 s on 16 vCPUs (Intel Xeon).", "r²SCAN single point (18 atoms, 30 k-points, spin-polarised): 23 s on 16 vCPUs (Intel Xeon).", "pymatgen, Ewald sums of magnetic dipoles: 1 s on 4 vCPUs (AMD EPYC).", "Together these used 32 vCPU-minutes."]}}